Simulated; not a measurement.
{"material": "amorphous Si₇₄Ge₁₀Al₈Zn₈ oxide", "family": "silicate glasses and oxynitrides", "design": {"base": "Si", "second": "Ge", "second_percent": 10, "third": "Zn", "third_percent": 8, "fourth": "Al", "fourth_percent": 8, "nitrogen": 0}, "nominal_atomic_percent": {"Al": 2.78, "Ge": 3.47, "O": 65.28, "Si": 25.69, "Zn": 2.78}, "method": "One cell of this glass, which learned potentials quenched from the melt and DFT then relaxed. One cell's values scatter about the glass's. Springs kept the hot anions from pairing. So fast a quench leaves more disorder than a real glass has, and the composition may really crystallise or unmix. VASP then calculated the cells in r²SCAN+rVV10 at one k-point, without spin. A cell counts as relaxed if no force is over 0.15 eV/Å. A learned potential proposes how the ions follow a strain or a field, and directions in which it slides are pinned. That can leave one cell's modulus a fifth too high. The moduli are Voigt's averages, an upper bound. Neighbours are counted within 1.32 times the cation's usual distance to its three nearest anions, and their means are over the cations. The mean bond length averages each kind of bond's median. The formation energy is from the elements' crystals and molecules, whose runs had their own cutoff and k-meshes, with no correction. The electrons' responses are plain r²SCAN's. The spectrum is of independent electrons on a finer mesh, with the empty bands raised by HSE06's shift. Tauc's line is fitted where α is 30,000 to 200,000 per cm, and no gap is given where it ends well below the cells' lowest transitions. The index is at 633 nm, from ε∞ in a finite field, with that spectrum's dispersion.", "check_against_measurements": {"summary": "Against measurements on dense films and bulk glasses of oxides and oxynitrides, this method's mean error, and its root-mean-square error in a change, were: density 1% low and 5% (45 cases); Young's modulus 18% low and 21% (29 cases); index 1% high and 3% (34 cases); dielectric constant κ 3% low and 37% (76 cases); Tauc gap 13% low and 23% (31 cases, and 1 with no value). Over amorphous materials of all sorts, they were 1% high and 2% for 50 bond lengths, and 1% high and 13% for 53 coordination numbers. No formation energy or thermal conductivity was compared.", "properties": {"density": {"bar": "met", "least_change_taken_as_resolved": "12%"}, "Young's modulus": {"bar": "missed, with an error in a change of 21% (23% among films), against a bar of 11% and 64% for predicting no change", "least_change_taken_as_resolved": "26%"}, "refractive index": {"bar": "missed, with an error in a change of 4.1% among films, against a bar of 3.5% and 19% for predicting no change", "least_change_taken_as_resolved": "7%"}, "dielectric constant κ": {"bar": "missed, with an error in a change of 37% (45% among films), against a bar of 15% and 90% for predicting no change", "least_change_taken_as_resolved": "57%"}, "Tauc gap": {"bar": "missed, with an error in a change of 23%, against a bar of 9% and 39% for predicting no change", "least_change_taken_as_resolved": "26%"}, "mean bond length": {"bar": "missed, with an error in a change of 2.7% among films, against a bar of 2% and 22% for predicting no change", "least_change_taken_as_resolved": "4%"}, "mean coordination number": {"bar": "missed, with an error in a change of 13% (15% among films), against a bar of 10% and 69% for predicting no change", "least_change_taken_as_resolved": "17%"}}}, "atoms_in_the_cell": {"Al": 2, "Ge": 4, "O": 66, "Si": 26, "Zn": 3}, "density_g_per_cm3": 2.685, "youngs_modulus_gpa": 72.087, "mean_coordination": 4.114, "mean_bond_length_angstrom": 1.695, "formation_energy_ev_per_atom": -2.729, "static_dielectric_constant": 5.193, "refractive_index": 1.529, "tauc_gap_ev": 5.322, "bulk_modulus_gpa": 40.042, "shear_modulus_gpa": 30.037, "electronic_dielectric_constant": 2.309, "hse06_gap_between_levels_at_gamma_ev": 5.187, "failures": [], "structure_from_the_learned_potential": {"cubic_cell_side_angstrom": 11.356, "positions_angstrom": {"Al": [[10.259, 1.423, 10.813], [9.933, 5.397, 7.923]], "Ge": [[1.173, 4.835, 3.423], [1.683, 8.991, 9.375], [5.895, 4.349, 4.605], [10.893, 6.698, 2.056]], "O": [[6.025, 4.789, 8.56], [1.273, 6.559, 2.36], [6.16, 1.243, 0.81], [9.483, 7.664, 2.462], [9.192, 3.701, 4.575], [2.187, 10.607, 0.819], [2.642, 7.541, 9.053], [0.117, 2.278, 6.805], [4.571, 3.084, 1.592], [5.134, 3.302, 10.507], [8.063, 8.71, 4.482], [1.357, 10.895, 3.588], [6.924, 7.114, 2.727], [7.808, 10.9, 2.155], [7.364, 9.637, 6.902], [2.575, 10.522, 9.572], [8.7, 1.153, 0.163], [6.986, 4.059, 3.177], [11.313, 4.385, 8.377], [0.629, 7.477, 6.517], [4.207, 2.436, 8.015], [4.879, 9.214, 6.236], [6.846, 2.368, 7.945], [8.517, 4.475, 7.979], [8.257, 11.112, 4.994], [10.063, 7.126, 8.199], [6.933, 5.12, 11.122], [10.161, 10.835, 3.44], [4.799, 8.449, 3.679], [2.119, 5.796, 11.037], [4.726, 6.286, 1.953], [10.763, 5.621, 3.616], [1.707, 2.559, 8.899], [1.667, 6.053, 4.839], [8.437, 1.672, 3.289], [9.854, 9.188, 6.41], [3.611, 1.246, 11.228], [0.831, 3.495, 4.577], [2.336, 3.634, 6.601], [9.167, 3.826, 1.899], [5.614, 0.691, 9.562], [3.806, 10.796, 4.397], [0.127, 9.344, 1.797], [0.521, 3.907, 2.045], [10.448, 5.691, 0.718], [4.597, 10.176, 11.135], [5.326, 5.997, 4.527], [7.155, 10.431, 10.981], [0.412, 9.31, 8.214], [8.51, 6.217, 4.579], [2.867, 4.43, 2.915], [5.499, 0.258, 7.059], [6.714, 4.147, 6.071], [11.167, 0.012, 11.344], [10.481, 1.732, 9.109], [0.246, 8.546, 4.188], [2.957, 4.931, 8.592], [0.768, 8.821, 10.843], [10.458, 5.345, 6.2], [10.724, 3.048, 11.268], [2.972, 1.618, 3.047], [4.668, 3.156, 4.305], [2.115, 1.23, 5.44], [5.686, 9.575, 8.79], [4.586, 6.002, 10.277], [2.652, 8.517, 5.135]], "Si": [[2.895, 3.359, 8.16], [10.593, 4.069, 1.085], [7.065, 3.952, 7.654], [4.917, 2.149, 0.277], [3.221, 11.031, 11.018], [7.5, 0.285, 0.695], [8.449, 9.671, 5.733], [2.575, 0.45, 4.096], [9.726, 5.189, 4.811], [1.316, 2.582, 5.79], [4.045, 9.267, 4.864], [3.733, 3.042, 2.963], [3.034, 6.095, 9.78], [0.118, 9.924, 3.298], [0.127, 2.721, 8.404], [1.314, 7.655, 5.048], [0.658, 10.126, 0.461], [8.47, 3.252, 3.202], [5.345, 7.008, 3.244], [5.709, 4.82, 10.147], [8.65, 0.081, 3.44], [5.841, 10.031, 7.241], [5.805, 10.503, 10.111], [8.298, 7.447, 3.549], [10.818, 8.287, 7.392], [5.521, 1.476, 8.144]], "Zn": [[1.077, 5.278, 6.67], [6.498, 5.27, 1.515], [2.943, 5.858, 1.324]]}}, "structure_relaxed_by_dft": {"cubic_cell_side_angstrom": 11.29, "positions_angstrom": {"Al": [[10.206, 1.423, 10.795], [9.878, 5.382, 7.915]], "Ge": [[1.174, 4.832, 3.423], [1.672, 8.958, 9.288], [5.863, 4.318, 4.566], [10.882, 6.774, 2.045]], "O": [[5.969, 4.749, 8.471], [1.324, 6.573, 2.38], [6.107, 1.235, 0.805], [9.423, 7.664, 2.469], [9.159, 3.705, 4.543], [2.169, 10.49, 0.826], [2.614, 7.501, 8.959], [0.064, 2.285, 6.778], [4.539, 3.082, 1.586], [5.077, 3.283, 10.428], [7.953, 8.698, 4.46], [1.353, 10.784, 3.532], [6.888, 7.061, 2.688], [7.704, 10.832, 2.177], [7.355, 9.597, 6.912], [2.575, 10.474, 9.511], [8.653, 1.161, 0.22], [6.955, 4.034, 3.135], [11.247, 4.362, 8.382], [0.658, 7.44, 6.538], [4.183, 2.402, 7.953], [4.901, 9.106, 6.168], [6.813, 2.326, 7.89], [8.48, 4.433, 7.958], [8.236, 11.093, 4.988], [10.007, 7.11, 8.194], [6.915, 5.078, 11.022], [10.086, 10.723, 3.377], [4.753, 8.406, 3.601], [2.079, 5.738, 10.944], [4.703, 6.225, 1.891], [10.72, 5.641, 3.604], [1.691, 2.516, 8.846], [1.681, 6.0, 4.859], [8.459, 1.682, 3.22], [9.811, 9.127, 6.338], [3.566, 1.235, 11.18], [0.791, 3.453, 4.52], [2.314, 3.576, 6.535], [9.137, 3.892, 1.869], [5.565, 0.662, 9.509], [3.801, 10.748, 4.379], [0.14, 9.173, 1.79], [0.557, 3.94, 2.004], [10.438, 5.753, 0.701], [4.573, 10.095, 11.106], [5.279, 5.961, 4.477], [7.131, 10.367, 10.917], [0.4, 9.331, 8.148], [8.453, 6.214, 4.58], [2.871, 4.422, 2.937], [5.448, 0.22, 7.006], [6.714, 4.119, 6.015], [11.083, 11.281, 0.052], [10.407, 1.677, 9.082], [0.223, 8.458, 4.201], [2.911, 4.904, 8.495], [0.743, 8.746, 10.746], [10.407, 5.344, 6.195], [10.673, 3.064, 11.191], [2.924, 1.605, 3.025], [4.654, 3.098, 4.293], [2.026, 1.175, 5.41], [5.629, 9.475, 8.751], [4.551, 5.973, 10.189], [2.64, 8.483, 5.115]], "Si": [[2.869, 3.316, 8.091], [10.566, 4.126, 1.048], [7.037, 3.911, 7.598], [4.869, 2.144, 0.278], [3.201, 10.954, 10.973], [7.445, 0.28, 0.711], [8.401, 9.639, 5.709], [2.541, 0.429, 4.069], [9.685, 5.196, 4.797], [1.255, 2.551, 5.744], [4.038, 9.209, 4.816], [3.702, 3.021, 2.958], [2.998, 6.058, 9.694], [0.109, 9.813, 3.287], [0.101, 2.694, 8.382], [1.322, 7.595, 5.056], [0.64, 10.018, 0.465], [8.458, 3.264, 3.159], [5.302, 6.962, 3.182], [5.674, 4.792, 10.064], [8.6, 0.091, 3.421], [5.812, 9.935, 7.205], [5.77, 10.412, 10.064], [8.234, 7.432, 3.537], [10.752, 8.262, 7.364], [5.486, 1.439, 8.085]], "Zn": [[1.105, 5.266, 6.725], [6.5, 5.233, 1.49], [2.91, 5.819, 1.3]]}}, "run_times": ["melt and quench on the learned potential PET-MAD-S 1.6 (with VASP's single points, to correct its pressure), 6 runs (98 to 103 atoms): 6,762 to 8,272 s each on 4 vCPUs (AMD EPYC).", "r²SCAN+rVV10 relaxation in VASP, 6 runs (98 to 103 atoms): 562 to 30,652 s each on 16 vCPUs (AMD EPYC).", "r²SCAN response to a field in VASP, 4 runs (101 to 103 atoms): 1,486 to 2,497 s each on 16 vCPUs (AMD EPYC, Intel Xeon).", "r²SCAN response to a field in VASP (again, by damped steps, as the Born charges had missed their sum rule), 2 runs (101 atoms): 1,564 to 4,470 s each on 16 vCPUs (AMD EPYC, Intel Xeon).", "r²SCAN+rVV10 force constants in VASP, 4 runs (101 to 103 atoms): 1,077 to 1,777 s each on 16 vCPUs (AMD EPYC, Intel Xeon).", "r²SCAN+rVV10 elastic constants in VASP, 6 runs (98 to 103 atoms): 1,974 to 3,088 s each on 16 vCPUs (AMD EPYC).", "HSE06 levels in VASP, 4 runs (101 to 103 atoms): 227 to 268 s each on 16 vCPUs (AMD EPYC).", "r²SCAN optical spectrum in VASP, 4 runs (101 to 103 atoms): 548 to 985 s each on 16 vCPUs (AMD EPYC, Intel Xeon)."]}